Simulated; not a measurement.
{"formula": "V4Rh3Pt", "space_group": "Pmma", "property": "relaxed structure and formation energy", "method": {"name": "r²SCAN", "program": "dft", "known_error": "On magnetic metals in our tests, it missed measured formation enthalpies by 0.08 eV per atom and volumes by 2% on average. Its competing phases and elements may have used any of our builds. Put on one zero, their energies agreed within 0.13 meV per atom in nine of ten, but about one magnetic run in fifty ended in another state."}, "notes": ["A learned potential took the relaxation's first steps, and DFT finished it. No distortion of lower symmetry was looked for, except any that an order of spins or orbitals brings, so the crystal may be unstable against one.", "The values with spin–orbit coupling rest on a further run, with no atom moved and the spins started along c. All the others leave it out.", "The hull is built from a list of measured and predicted phases of these elements, in the same method. Most of those were relaxed by a learned potential and then loosely by DFT, which in a few left the potential's cell as it was.", "In our tests the cohesive energies of 22 transition metals missed by 0.4 eV per atom on average, and a compound carries its elements' errors in proportion.", "The states at the Fermi level are averaged over about 0.1 eV.", "A label such as V1 counts that element's sites, in the structure's order.", "The formation energy is relative to bcc V, fcc Rh and fcc Pt.", "Our list of phases has no other structure of this formula, so none was compared.", "r²SCAN can give a metal moments that are too large, or that the real one lacks, and can choose the wrong order."], "caution": "Some of these results are doubtful; see the notes after them.", "structure": {"cell": {"a": 8.704, "b": 5.466, "c": 4.626}, "sites": [["V", "4g", 0, 0.2504, 0], ["V", "4k", 0.25, 0.2442, 0.3544], ["Rh", "2c", 0, 0, 0.5], ["Rh", "2e", 0.25, 0, 0.8655], ["Rh", "2f", 0.25, 0.5, 0.8621], ["Pt", "2d", 0, 0.5, 0.5]], "relaxed_in": "r²SCAN", "before_relaxation": {"source": "a calculated one from the Alexandria database", "space_group": "Pmma", "cell": {"a": 8.73, "b": 5.459, "c": 4.66}, "sites": [["V", "4g", 0, 0.2484, 0], ["V", "4k", 0.25, 0.246, 0.3489], ["Rh", "2c", 0, 0, 0.5], ["Rh", "2e", 0.25, 0, 0.8634], ["Rh", "2f", 0.25, 0.5, 0.8622], ["Pt", "2d", 0, 0.5, 0.5]]}}, "values": {"formation_energy_eV_per_atom": -0.463, "energy_above_hull_meV_per_atom": 38, "cohesive_energy_eV_per_atom": 5.55, "band_gap_eV": 0.0, "states_at_fermi_level_per_eV_per_atom": 0.92, "unenhanced_sommerfeld_coefficient_mJ_per_K2_per_mol_of_atoms": 2.16, "density_g_per_cm3": 10.68, "volume_Å3_per_atom": 13.75, "magnetic_order": "antiferromagnetic", "kind_of_order_is_decided_in_this_method": true, "net_moment_μB_per_formula_unit": 0.0, "formation_energy_with_spin_orbit_eV_per_atom": -0.463, "band_gap_with_spin_orbit_eV": 0.0, "states_at_fermi_level_with_spin_orbit_per_eV_per_atom": 0.92, "dimensions_of_bonding": 3, "is_polar": false, "nearest_neighbours_Å": {"V–Rh": 2.63, "V–Pt": 2.67}, "neighbours": {"V1": "6 Rh (2 at 2.64, 2 at 2.65 and 2 at 2.69 Å), 2 Pt at 2.69 Å and 4 V (2 at 2.72, 1 at 2.73 and 1 at 2.74 Å) [cuboctahedron]", "V2": "6 Rh at 2.63 to 2.73 Å, 4 V (1 at 2.67, 2 at 2.72 and 1 at 2.80 Å) and 2 Pt at 2.67 Å [anticuboctahedron]", "Rh1": "8 V (4 at 2.64 and 4 at 2.69 Å), 2 Pt at 2.73 Å and 2 Rh at 2.76 Å [cuboctahedron]", "Rh2": "8 V (2 at 2.63, 4 at 2.64 and 2 at 2.71 Å) and 4 Rh (2 at 2.73 and 2 at 2.76 Å) [anticuboctahedron]", "Rh3": "8 V (4 at 2.65, 2 at 2.67 and 2 at 2.73 Å), 2 Rh at 2.73 Å and 2 Pt at 2.75 Å [anticuboctahedron]", "Pt": "8 V (4 at 2.67 and 4 at 2.69 Å) and 4 Rh (2 at 2.73 and 2 at 2.75 Å) [cuboctahedron]"}, "lowest_mixture_of_other_formulas": [{"formula": "VRh", "space_group": "Cmmm", "share_of_atoms": 0.75, "formation_energy_eV_per_atom": -0.442, "structure_is_from": "the Materials Project"}, {"formula": "VPt", "space_group": "Pmma", "share_of_atoms": 0.25, "formation_energy_eV_per_atom": -0.678, "structure_is_from": "the Materials Project"}], "energy_above_that_mixture_meV_per_atom": 38}, "notes_on_the_results": {"notes": ["In its magnetic order, a distortion shifts atoms by up to 0.02 Å, which is averaged out in the structure that is given."]}, "run_times": {"relaxation_and_ground_state": ["The learned potential PET-OMat, first guess at the structure, which DFT may not use (16 atoms): 10 s on 4 vCPUs (AMD EPYC).", "r²SCAN single point, 6 runs (16 atoms): from 16 s (150 k-points, light settings) to 45 s (48 k-points, spin-polarised) on 4 vCPUs, summing to 2.7 min.", "r²SCAN single point, 61 runs: from 12 s to 2.1 min (both of those: 16 atoms, 150 k-points, spin-polarised, light settings) on 16 vCPUs, summing to 46 min.", "r²SCAN relaxation, 12 runs: from 12 s (16 atoms, 180 k-points, 5 steps) to 3.0 min (32 atoms, 90 k-points, spin-polarised, 8 steps) on 16 vCPUs (AMD EPYC), summing to 16 min.", "r²SCAN single point with band energies (32 atoms, 240 k-points, bands at 170 k-points, spin-polarised): 2.6 min on 16 vCPUs (AMD EPYC).", "r²SCAN single point with density of states (32 atoms, 48 k-points, 384-point k-mesh for the density of states, spin-polarised): 69 s on 16 vCPUs (AMD EPYC).", "r²SCAN+SOC single point with density of states (32 atoms, 48 k-points, 384-point k-mesh for the density of states): 3.2 min on 16 vCPUs (AMD EPYC).", "Together these used 19 vCPU-hours."]}}